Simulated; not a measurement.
{"series": "The ions of La(SiH3)₃₋ₙClₙ, in the gas", "what_changes": "the number of SiH3 ligands that Cl replaces, n", "about": "These values are gathered from the members' own records, and the series may have further members that aren't given here. A pair of members is compared in the methods that have both. The methods disagree on it if two put it in opposite orders, each by more than any stated margin, and it's otherwise too close to tell if one is within that margin. Signs are counted likewise. A percentage is null where the mean size is within the margin. Agreement between methods doesn't show that they're right.", "quantities": [{"quantity": "the vertical ionisation energy, in eV", "methods_and_checks": ["Single points in PySCF, in a triple-zeta basis with diffuse functions (quadruple zeta for CCSD(T)), on ωB97X-D3(BJ) structures, with a shared spin–orbit shift and, unless the value is vertical, zero-point energy. A member may never have been made. The check that follows covers only the members that are marked as within it. On 24 measured vertical ionisation energies of transition metals' compounds (d⁰ and d¹⁰ halides and oxides, metallocenes and two carbonyls), ωB97M-V is off by a mean of 0.22 eV (2.3%), which passes the limit of 5% that was set beforehand, as do its trends."], "members": [{"member": "La(SiH3)3", "note": "La(SiH3)3 has 1 further La–H contact at a bonding distance (2.47 Å).", "ωB97M-V": 8.19, "PBE0-D3(BJ)": 7.87, "r²SCAN-D4": 7.72, "B2GP-PLYP-D3(BJ)": 7.98, "CCSD(T)": 8.16}, {"member": "La(SiH3)Cl2", "ωB97M-V": 8.53, "PBE0-D3(BJ)": 8.37, "r²SCAN-D4": 8.24, "B2GP-PLYP-D3(BJ)": 8.39, "CCSD(T)": 8.48}, {"member": "LaCl3", "note": "It's within the check.", "ωB97M-V": 11.3, "PBE0-D3(BJ)": 10.7, "r²SCAN-D4": 10.38, "B2GP-PLYP-D3(BJ)": 11.04, "CCSD(T)": 11.32}], "agreement": {"margin": 0.05, "all methods": {"on_each_member's_sign": {"agree": 3, "disagree": 0}, "on_each_pair's_order": {"agree": 3, "disagree": 0}}, "PBE0-D3(BJ) against ωB97M-V": {"on_each_member's_sign": {"agree": 3, "disagree": 0}, "on_each_pair's_order": {"agree": 3, "disagree": 0}, "mean_difference": -0.36, "mean_absolute_difference_as_percent_of_the_mean_size": 3.9, "mean_absolute_difference_in_changes_between_members_as_percent_of_their_mean_size": 14.1}, "r²SCAN-D4 against ωB97M-V": {"on_each_member's_sign": {"agree": 3, "disagree": 0}, "on_each_pair's_order": {"agree": 3, "disagree": 0}, "mean_difference": -0.56, "mean_absolute_difference_as_percent_of_the_mean_size": 6.0, "mean_absolute_difference_in_changes_between_members_as_percent_of_their_mean_size": 20.3}, "B2GP-PLYP-D3(BJ) against ωB97M-V": {"on_each_member's_sign": {"agree": 3, "disagree": 0}, "on_each_pair's_order": {"agree": 3, "disagree": 0}, "mean_difference": -0.203, "mean_absolute_difference_as_percent_of_the_mean_size": 2.2, "mean_absolute_difference_in_changes_between_members_as_percent_of_their_mean_size": 3.9}, "CCSD(T) against ωB97M-V": {"on_each_member's_sign": {"agree": 3, "disagree": 0}, "on_each_pair's_order": {"agree": 3, "disagree": 0}, "mean_difference": -0.02, "mean_absolute_difference_as_percent_of_the_mean_size": 0.4, "mean_absolute_difference_in_changes_between_members_as_percent_of_their_mean_size": 2.3}}}, {"quantity": "the adiabatic ionisation energy, in eV", "methods_and_checks": ["Single points in PySCF, in a triple-zeta basis with diffuse functions (quadruple zeta for CCSD(T)), on ωB97X-D3(BJ) structures, with a shared spin–orbit shift and, unless the value is vertical, zero-point energy. A member may never have been made. Each ion has the lowest form that any start reached. Other isomers weren't searched for, and may lie lower. The check that follows covers only the members that are marked as within it. On 23 measured adiabatic ionisation energies of transition metals' compounds (small oxides, carbonyls, Cp compounds and three monofluorides), ωB97M-V is off by a mean of 0.22 eV (2.9%), which passes the limit of 5% that was set beforehand, as do its trends."], "members": [{"member": "La(SiH3)3", "note": "La(SiH3)3 has 1 further La–H contact at a bonding distance (2.47 Å). La(SiH3)3⁺ has 2 new La–H contacts at a bonding distance (2.25, 2.42 Å) and 1 new Si–Si contact at a bonding distance (2.31 Å). So this value isn't comparable with an intact ion's.", "ωB97M-V": 5.86, "PBE0-D3(BJ)": 5.7, "r²SCAN-D4": 5.71, "B2GP-PLYP-D3(BJ)": 5.76, "CCSD(T)": 5.9}, {"member": "La(SiH3)Cl2", "ωB97M-V": 7.71, "PBE0-D3(BJ)": 7.53, "r²SCAN-D4": 7.44, "B2GP-PLYP-D3(BJ)": 7.52, "CCSD(T)": 7.64}, {"member": "LaCl3", "ωB97M-V": 10.12, "PBE0-D3(BJ)": 9.94, "r²SCAN-D4": 9.87, "B2GP-PLYP-D3(BJ)": 10.11, "CCSD(T)": 10.2}], "agreement": {"margin": 0.05, "all methods": {"on_each_member's_sign": {"agree": 3, "disagree": 0}, "on_each_pair's_order": {"agree": 3, "disagree": 0}}, "PBE0-D3(BJ) against ωB97M-V": {"on_each_member's_sign": {"agree": 3, "disagree": 0}, "on_each_pair's_order": {"agree": 3, "disagree": 0}, "mean_difference": -0.173, "mean_absolute_difference_as_percent_of_the_mean_size": 2.2, "mean_absolute_difference_in_changes_between_members_as_percent_of_their_mean_size": 0.5}, "r²SCAN-D4 against ωB97M-V": {"on_each_member's_sign": {"agree": 3, "disagree": 0}, "on_each_pair's_order": {"agree": 3, "disagree": 0}, "mean_difference": -0.223, "mean_absolute_difference_as_percent_of_the_mean_size": 2.8, "mean_absolute_difference_in_changes_between_members_as_percent_of_their_mean_size": 2.8}, "B2GP-PLYP-D3(BJ) against ωB97M-V": {"on_each_member's_sign": {"agree": 3, "disagree": 0}, "on_each_pair's_order": {"agree": 3, "disagree": 0}, "mean_difference": -0.1, "mean_absolute_difference_as_percent_of_the_mean_size": 1.3, "mean_absolute_difference_in_changes_between_members_as_percent_of_their_mean_size": 4.2}, "CCSD(T) against ωB97M-V": {"on_each_member's_sign": {"agree": 3, "disagree": 0}, "on_each_pair's_order": {"agree": 3, "disagree": 0}, "mean_difference": 0.0167, "mean_absolute_difference_as_percent_of_the_mean_size": 0.8, "mean_absolute_difference_in_changes_between_members_as_percent_of_their_mean_size": 3.5}}}, {"quantity": "the adiabatic electron affinity, in eV", "methods_and_checks": ["Single points in PySCF, in a triple-zeta basis with diffuse functions (quadruple zeta for CCSD(T)), on ωB97X-D3(BJ) structures, with a shared spin–orbit shift and, unless the value is vertical, zero-point energy. A member may never have been made. Each ion has the lowest form that any start reached. Other isomers weren't searched for, and may lie lower. The check that follows covers only the members that are marked as within it. On 36 measured adiabatic electron affinities of transition metals' compounds (mostly oxides and carbonyls, with only two halides), ωB97M-V is off by a mean of 0.20 eV (9.8%), which passes the limit of 12% that was set beforehand, as do its trends."], "members": [{"member": "La(SiH3)3", "note": "La(SiH3)3 has 1 further La–H contact at a bonding distance (2.47 Å).", "ωB97M-V": 1.67, "PBE0-D3(BJ)": 1.68, "r²SCAN-D4": 1.75, "B2GP-PLYP-D3(BJ)": 1.64, "CCSD(T)": 1.76}, {"member": "La(SiH3)Cl2", "ωB97M-V": 1.51, "PBE0-D3(BJ)": 1.58, "r²SCAN-D4": 1.62, "B2GP-PLYP-D3(BJ)": 1.57, "CCSD(T)": 1.63}, {"member": "LaCl3", "ωB97M-V": 1.35, "PBE0-D3(BJ)": 1.46, "r²SCAN-D4": 1.49, "B2GP-PLYP-D3(BJ)": 1.47, "CCSD(T)": 1.49}], "agreement": {"margin": 0.05, "all methods": {"on_each_member's_sign": {"agree": 3, "disagree": 0}, "on_each_pair's_order": {"agree": 3, "disagree": 0}}, "PBE0-D3(BJ) against ωB97M-V": {"on_each_member's_sign": {"agree": 3, "disagree": 0}, "on_each_pair's_order": {"agree": 3, "disagree": 0}, "mean_difference": 0.0633, "mean_absolute_difference_as_percent_of_the_mean_size": 4.2, "mean_absolute_difference_in_changes_between_members_as_percent_of_their_mean_size": 31.2}, "r²SCAN-D4 against ωB97M-V": {"on_each_member's_sign": {"agree": 3, "disagree": 0}, "on_each_pair's_order": {"agree": 3, "disagree": 0}, "mean_difference": 0.11, "mean_absolute_difference_as_percent_of_the_mean_size": 7.3, "mean_absolute_difference_in_changes_between_members_as_percent_of_their_mean_size": 18.7}, "B2GP-PLYP-D3(BJ) against ωB97M-V": {"on_each_member's_sign": {"agree": 3, "disagree": 0}, "on_each_pair's_order": {"agree": 3, "disagree": 0}, "mean_difference": 0.05, "mean_absolute_difference_as_percent_of_the_mean_size": 4.6, "mean_absolute_difference_in_changes_between_members_as_percent_of_their_mean_size": 46.9}, "CCSD(T) against ωB97M-V": {"on_each_member's_sign": {"agree": 3, "disagree": 0}, "on_each_pair's_order": {"agree": 3, "disagree": 0}, "mean_difference": 0.117, "mean_absolute_difference_as_percent_of_the_mean_size": 7.7, "mean_absolute_difference_in_changes_between_members_as_percent_of_their_mean_size": 15.6}}}, {"quantity": "the peak of the total cross section for ionisation by electrons, in Å²", "methods_and_checks": ["The binary-encounter-Bethe (BEB) model, on PySCF's Hartree–Fock orbitals with its threshold moved to DFT's ionisation energy, or on G₀W₀'s levels from ωB97X-D3(BJ). Both have core potentials beyond Ne. On 1 measured peak cross section of a transition metal's compound, BEB on Hartree–Fock's levels is off by 0.30 Å² (2.0%), but that is too few to judge."], "members": [{"member": "La(SiH3)3", "note": "La(SiH3)3 has 1 further La–H contact at a bonding distance (2.47 Å).", "BEB on Hartree–Fock's levels": 20.4, "BEB on G₀W₀'s levels": 22.3}, {"member": "La(SiH3)Cl2", "BEB on Hartree–Fock's levels": 16.3, "BEB on G₀W₀'s levels": 18.2}, {"member": "LaCl3", "BEB on Hartree–Fock's levels": 14.4, "BEB on G₀W₀'s levels": 15.9}], "agreement": {"BEB on G₀W₀'s levels against BEB on Hartree–Fock's levels": {"on_each_member's_sign": {"agree": 3, "disagree": 0}, "on_each_pair's_order": {"agree": 3, "disagree": 0}, "mean_difference": 1.77, "mean_absolute_difference_as_percent_of_the_mean_size": 10.4, "mean_absolute_difference_in_changes_between_members_as_percent_of_their_mean_size": 6.7}}}, {"quantity": "the mean static electronic polarisability, in Å³", "methods_and_checks": ["ωB97M-V without its VV10 term, in PySCF, with all electrons in x2c-TZVPPall and diffuse functions. The polarisability is the electronic part alone, from the dipole in small static fields. The check that follows covers only the members that are marked as within it. On 16 measured polarisabilities (of hydrides, halides, three metallocenes and OsO4), ωB97M-V is off by a mean of 0.31 Å³ (3.6%), which passes the limit of 6% that was set beforehand, as do its trends."], "members": [{"member": "La(SiH3)3", "note": "La(SiH3)3 has 1 further La–H contact at a bonding distance (2.47 Å).", "ωB97M-V": 25.7}, {"member": "La(SiH3)Cl2", "ωB97M-V": 17.0}, {"member": "LaCl3", "ωB97M-V": 12.9}]}]}